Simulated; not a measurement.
{"formula": "RbCmPo2", "space_group": "R-3m", "property": "effective masses", "method": {"name": "r²SCAN+rVV10 without spin–orbit coupling or phonons, as the bare bands' conductivity masses, averaged over each edge's carriers at 300 K", "program": "The DFT code and BoltzTraP2 26.3.1", "known_error": "We have no test on magnets or on f bands, whose masses depend strongly on the functional."}, "notes": ["A carrier's mass is the harmonic mean over directions.", "The distance to the next band is the least at one k-point, among the states within 0.1 eV of the edge.", "The masses are averaged over magnetic domains.", "The moments are held in their order, which a real crystal may have lost at 300 K. Another order, even of nearly the same energy, can halve or double a heavy mass.", "In reality an actinide's 5f bands are much changed by spin–orbit coupling and by correlation, which are left out, so the figures for any edge that is made of them are only a rough guide.", "The remaining notes are on the crystal's structure and ground state.", "Nearly all the compounds of Cm and Po from which the hull is built are copies of like elements' compounds, so a missing competing phase is likelier than usual.", "The ground state's two gaps alone don't show whether spin–orbit coupling has inverted the bands.", "Without spin–orbit coupling, the gap in r²SCAN+rVV10 of a compound of Pb, Bi or Po can be far wider than the real one, as it is in PbTe and Bi₂Te₃.", "With spin–orbit coupling a gap in r²SCAN+rVV10 is usually too narrow, unless the bands are inverted, so it needn't be nearer the real one than the gap without.", "r²SCAN+rVV10 can choose the wrong magnetic order, or give one to a crystal that really has none."], "caution": "Some of these results are doubtful; see the notes after them.", "structure": {"cell": {"a": 4.661, "c": 25.858}, "sites": [["Rb", "3a", 0, 0, 0], ["Cm", "3b", 0, 0, 0.5], ["Po", "6c", 0, 0, 0.2358]], "relaxed_in": "r²SCAN+rVV10", "starting_structure": "a guess, made by putting other elements into another crystal's structure, with its cell estimated from like compounds, by learned potentials and a fit to DFT's volumes"}, "values": {"electron_mass_mₑ": 0.68, "electron_masses_by_direction_mₑ": {"in the ab plane": 0.53, "along c": 1.5}, "electron_density_of_states_mass_mₑ": 1.7, "effective_density_of_conduction_states_at_300_K_per_cm3": 5.6e+19, "distance_to_the_next_conduction_band_of_its_spin_eV": 0.02, "hole_mass_mₑ": 0.54, "hole_masses_by_direction_mₑ": {"in the ab plane": 0.39, "along c": 2.4}, "hole_density_of_states_mass_mₑ": 0.82, "effective_density_of_valence_states_at_300_K_per_cm3": 1.8e+19, "distance_to_the_next_valence_band_of_its_spin_eV": 0.01}, "ground_state": {"method": "r²SCAN+rVV10", "program": "dft", "energy_above_hull_meV_per_atom": 0, "magnetic_order": "antiferromagnetic"}, "notes_on_the_results": {"notes": ["Spin–orbit coupling, which is left out, takes much of r²SCAN+rVV10's gap, so the real masses may be far from these, and even several times lighter.", "The magnetic cell is twice as large as the crystal's primitive cell. That folds the bands, so the next band can be the same one, brought from another wavevector."]}, "run_times": {"this_property": ["r²SCAN+rVV10 single point with band energies, 6 runs (8 atoms, 128 k-points, spin-polarised): from 39 s (bands at 256 k-points) to 1.9 min (bands at 320 k-points) on 16 vCPUs, summing to 6.8 min.", "BoltzTraP2, band interpolation and Boltzmann transport (8 atoms, 22 bands, 821 irreducible k-points): 51 s on 4 vCPUs (AMD EPYC).", "Together these used 1.9 vCPU-hours."]}}